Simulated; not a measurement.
{"material": "amorphous Si₉₃Zr₇ oxide", "family": "silicate glasses and oxynitrides", "design": {"base": "Si", "second": "Zr", "second_percent": 7, "third": null, "third_percent": 0, "fourth": null, "fourth_percent": 0, "nitrogen": 0}, "nominal_atomic_percent": {"O": 66.67, "Si": 31.0, "Zr": 2.33}, "method": "One cell of this glass, which learned potentials quenched from the melt and DFT then relaxed. One cell's values scatter about the glass's. Springs kept the hot anions from pairing. So fast a quench leaves more disorder than a real glass has, and the composition may really crystallise or unmix. VASP then calculated the cells in r²SCAN+rVV10 at one k-point, without spin. A cell counts as relaxed if no force is over 0.15 eV/Å. A learned potential proposes how the ions follow a strain or a field, and directions in which it slides are pinned. That can leave one cell's modulus a fifth too high. The moduli are Voigt's averages, an upper bound. Neighbours are counted within 1.32 times the cation's usual distance to its three nearest anions, and their means are over the cations. The mean bond length averages each kind of bond's median. The formation energy is from the elements' crystals and molecules, whose runs had their own cutoff and k-meshes, with no correction. The electrons' responses are plain r²SCAN's. The spectrum is of independent electrons on a finer mesh, with the empty bands raised by HSE06's shift. Tauc's line is fitted where α is 30,000 to 100,000 per cm, and no gap is given where it ends well below the cells' lowest transitions. The index is at 633 nm, from ε∞ in a finite field, with that spectrum's dispersion.", "check_against_measurements": {"summary": "Against measurements on dense films and bulk glasses of oxides and oxynitrides, this method's mean error, and its root-mean-square error in a change, were: density 1% low and 5% (45 cases); Young's modulus 18% low and 21% (29 cases); index 1% high and 3% (34 cases); dielectric constant κ 3% low and 37% (76 cases); Tauc gap 13% low and 23% (31 cases, and 1 with no value). Over amorphous materials of all sorts, they were 1% high and 2% for 50 bond lengths, and 1% high and 13% for 53 coordination numbers. No formation energy or thermal conductivity was compared.", "properties": {"density": {"bar": "met", "least_change_taken_as_resolved": "12%"}, "Young's modulus": {"bar": "missed, with an error in a change of 21% (23% among films), against a bar of 11% and 64% for predicting no change", "least_change_taken_as_resolved": "26%"}, "refractive index": {"bar": "missed, with an error in a change of 4.1% among films, against a bar of 3.5% and 19% for predicting no change", "least_change_taken_as_resolved": "7%"}, "dielectric constant κ": {"bar": "missed, with an error in a change of 37% (45% among films), against a bar of 15% and 90% for predicting no change", "least_change_taken_as_resolved": "57%"}, "Tauc gap": {"bar": "missed, with an error in a change of 23%, against a bar of 9% and 39% for predicting no change", "least_change_taken_as_resolved": "26%"}, "mean bond length": {"bar": "missed, with an error in a change of 2.7% among films, against a bar of 2% and 22% for predicting no change", "least_change_taken_as_resolved": "4%"}, "mean coordination number": {"bar": "missed, with an error in a change of 13% (15% among films), against a bar of 10% and 69% for predicting no change", "least_change_taken_as_resolved": "17%"}}}, "atoms_in_the_cell": {"O": 66, "Si": 31, "Zr": 2}, "density_g_per_cm3": 2.456, "youngs_modulus_gpa": 64.501, "mean_coordination": 4.061, "mean_bond_length_angstrom": 1.653, "formation_energy_ev_per_atom": -2.969, "static_dielectric_constant": 4.407, "refractive_index": 1.516, "bulk_modulus_gpa": 35.257, "shear_modulus_gpa": 26.986, "electronic_dielectric_constant": 2.27, "hse06_gap_between_levels_at_gamma_ev": 5.682, "failures": [], "structure_from_the_learned_potential": {"cubic_cell_side_angstrom": 11.28, "positions_angstrom": {"O": [[8.882, 1.949, 5.193], [2.031, 4.288, 5.345], [4.605, 1.914, 6.621], [11.039, 3.3, 4.518], [4.03, 7.007, 1.225], [8.91, 4.557, 5.447], [2.175, 9.885, 5.41], [2.06, 8.912, 0.328], [8.367, 10.702, 1.804], [3.394, 5.903, 3.632], [6.521, 6.806, 5.234], [4.208, 7.173, 6.693], [10.696, 0.021, 5.972], [4.472, 3.877, 4.844], [3.732, 10.885, 2.165], [7.292, 8.642, 3.376], [0.632, 1.769, 10.428], [8.769, 10.588, 4.275], [11.067, 8.086, 10.433], [8.408, 6.231, 3.243], [11.22, 4.967, 6.583], [2.484, 2.791, 0.552], [1.678, 7.372, 5.82], [9.671, 0.294, 10.958], [4.758, 3.519, 8.919], [6.759, 0.414, 6.425], [7.554, 4.537, 1.159], [6.235, 11.132, 3.116], [9.137, 6.714, 6.905], [10.604, 0.787, 8.413], [10.068, 5.491, 1.349], [2.527, 8.842, 7.797], [9.077, 6.398, 10.417], [0.173, 5.452, 10.143], [9.302, 4.287, 8.047], [4.755, 1.988, 1.956], [8.99, 8.485, 8.816], [4.382, 4.466, 1.047], [6.79, 7.962, 7.457], [4.265, 10.61, 6.943], [2.769, 3.472, 2.93], [7.162, 4.263, 9.471], [10.939, 9.831, 1.115], [8.968, 3.621, 3.001], [0.661, 2.347, 6.719], [5.541, 0.834, 8.747], [9.547, 3.746, 10.834], [5.965, 6.318, 2.813], [6.445, 2.355, 4.724], [4.19, 1.14, 4.26], [8.833, 9.318, 6.442], [5.153, 5.847, 10.199], [2.608, 5.831, 10.777], [8.746, 8.973, 11.278], [3.318, 1.562, 9.793], [10.924, 8.953, 4.971], [1.531, 8.519, 3.308], [0.618, 10.502, 10.05], [7.336, 2.854, 7.132], [4.333, 8.32, 3.311], [5.916, 5.521, 7.596], [1.699, 0.102, 7.438], [2.103, 6.228, 8.237], [8.293, 2.059, 9.44], [1.946, 3.763, 9.335], [5.837, 2.243, 10.886]], "Si": [[0.274, 0.812, 7.099], [3.115, 4.418, 4.18], [5.814, 6.888, 6.709], [10.972, 0.548, 9.967], [2.687, 10.213, 6.921], [4.455, 6.811, 2.827], [4.787, 0.602, 2.845], [8.721, 5.027, 2.171], [9.459, 7.946, 10.243], [9.625, 5.195, 6.753], [7.615, 10.236, 3.178], [3.638, 3.125, 1.606], [8.417, 8.095, 7.383], [9.815, 10.057, 5.405], [2.071, 2.467, 10.31], [4.871, 2.027, 9.617], [9.428, 3.333, 4.508], [5.676, 4.837, 9.033], [8.124, 3.287, 8.461], [4.87, 2.35, 5.096], [1.241, 8.649, 4.879], [5.295, 0.548, 7.189], [1.668, 5.347, 9.558], [10.089, 5.236, 10.994], [0.625, 3.699, 5.829], [7.424, 1.824, 5.887], [7.094, 7.052, 3.715], [0.601, 9.299, 11.129], [9.426, 10.28, 0.679], [4.064, 5.769, 0.134], [2.63, 7.341, 7.159]], "Zr": [[7.708, 2.957, 11.192], [2.939, 9.105, 2.101]]}}, "structure_relaxed_by_dft": {"cubic_cell_side_angstrom": 11.256, "positions_angstrom": {"O": [[8.878, 1.945, 5.186], [2.043, 4.296, 5.357], [4.609, 1.913, 6.615], [11.028, 3.317, 4.508], [4.013, 7.016, 1.226], [8.891, 4.553, 5.439], [2.169, 9.858, 5.382], [2.067, 8.891, 0.287], [8.35, 10.688, 1.809], [3.39, 5.916, 3.637], [6.514, 6.781, 5.226], [4.194, 7.148, 6.668], [10.681, 0.027, 5.956], [4.477, 3.885, 4.837], [3.712, 10.88, 2.14], [7.285, 8.628, 3.377], [0.632, 1.749, 10.417], [8.742, 10.587, 4.275], [11.033, 8.041, 10.42], [8.401, 6.217, 3.232], [11.196, 4.975, 6.583], [2.48, 2.796, 0.551], [1.666, 7.35, 5.791], [9.642, 0.292, 10.94], [4.756, 3.504, 8.921], [6.755, 0.402, 6.403], [7.535, 4.521, 1.151], [6.214, 11.118, 3.108], [9.098, 6.702, 6.912], [10.571, 0.808, 8.387], [10.055, 5.483, 1.337], [2.512, 8.818, 7.773], [9.036, 6.361, 10.382], [0.164, 5.427, 10.101], [9.284, 4.271, 8.044], [4.75, 2.006, 1.967], [8.955, 8.482, 8.814], [4.374, 4.475, 1.049], [6.759, 7.961, 7.442], [4.259, 10.577, 6.911], [2.758, 3.484, 2.933], [7.152, 4.245, 9.469], [10.922, 9.81, 1.105], [8.96, 3.608, 2.988], [0.661, 2.356, 6.708], [5.534, 0.811, 8.73], [9.533, 3.708, 10.825], [5.955, 6.316, 2.8], [6.44, 2.35, 4.706], [4.17, 1.146, 4.258], [8.821, 9.302, 6.43], [5.146, 5.85, 10.178], [2.596, 5.817, 10.749], [8.72, 8.933, 0.027], [3.315, 1.537, 9.782], [10.898, 8.938, 4.937], [1.533, 8.481, 3.267], [0.583, 10.461, 9.997], [7.32, 2.845, 7.121], [4.332, 8.337, 3.31], [5.911, 5.507, 7.587], [1.703, 0.109, 7.419], [2.097, 6.202, 8.206], [8.263, 2.036, 9.432], [1.948, 3.742, 9.305], [5.831, 2.213, 10.882]], "Si": [[0.278, 0.821, 7.08], [3.115, 4.43, 4.182], [5.8, 6.87, 6.695], [10.933, 0.547, 9.939], [2.68, 10.187, 6.895], [4.449, 6.821, 2.83], [4.766, 0.611, 2.841], [8.709, 5.014, 2.16], [9.422, 7.914, 10.231], [9.598, 5.188, 6.752], [7.593, 10.224, 3.18], [3.629, 3.136, 1.608], [8.387, 8.093, 7.378], [9.798, 10.043, 5.389], [2.069, 2.45, 10.288], [4.868, 2.004, 9.605], [9.416, 3.33, 4.499], [5.675, 4.824, 9.027], [8.103, 3.27, 8.456], [4.864, 2.355, 5.088], [1.237, 8.624, 4.841], [5.293, 0.533, 7.17], [1.662, 5.325, 9.526], [10.063, 5.209, 10.961], [0.631, 3.711, 5.826], [7.418, 1.817, 5.874], [7.088, 7.037, 3.712], [0.596, 9.268, 11.088], [9.402, 10.253, 0.685], [4.052, 5.775, 0.132], [2.616, 7.317, 7.13]], "Zr": [[7.706, 2.906, 11.203], [2.945, 9.084, 2.061]]}}, "run_times": ["melt and quench on the learned potential PET-MAD-S 1.6, 4 runs (99 atoms): 3,084 to 6,735 s each on 4 vCPUs (AMD EPYC, Intel Xeon).", "r²SCAN+rVV10 relaxation in VASP, 6 runs (99 to 102 atoms): 263 to 1,087 s each on 16 vCPUs (AMD EPYC, Intel Xeon).", "r²SCAN response to a field in VASP, 4 runs (99 to 102 atoms): 866 to 1,600 s each on 16 vCPUs (AMD EPYC, Intel Xeon).", "r²SCAN response to a field in VASP (again, by damped steps, as the Born charges had missed their sum rule), 3 runs (99 to 102 atoms): 1,029 to 1,509 s each on 16 vCPUs (AMD EPYC, Intel Xeon).", "r²SCAN+rVV10 force constants in VASP, 4 runs (99 to 102 atoms): 433 to 646 s each on 16 vCPUs (AMD EPYC, Intel Xeon).", "r²SCAN+rVV10 elastic constants in VASP, 6 runs (99 to 102 atoms): 667 to 1,423 s each on 16 vCPUs (AMD EPYC, Intel Xeon).", "HSE06 levels in VASP, 4 runs (99 to 102 atoms): 161 to 194 s each on 16 vCPUs (AMD EPYC, Intel Xeon).", "r²SCAN optical spectrum in VASP, 4 runs (99 to 102 atoms): 420 to 1,074 s each on 16 vCPUs (AMD EPYC, Intel Xeon).", "melt and quench on the learned potential PET-MAD-S 1.6 (with VASP's single points, to correct its pressure), 2 runs (102 atoms): 6,903 to 7,584 s each on 4 vCPUs (AMD EPYC)."]}